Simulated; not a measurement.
{"formula": "Sn4Sb2AsSe", "space_group": "Fmm2", "property": "optical response and colour of a metal", "method": {"name": "r²SCAN+rVV10", "program": "dft", "known_error": "In our tests on 21 metals, its reflectance near 633 nm missed the measured one by 4 percentage points in the median, but by 19 to 28 in copper, TiN and AuAl₂, and in an earlier test by 38 in VN."}, "notes": ["The spectrum is that of independent particles, without local fields or spin–orbit coupling. The free electrons' damping isn't calculated, but taken as 0.1 eV. The transitions between bands are smeared by 0.1 eV, and their lifetimes, which would smooth peaks and dips, are left out.", "A reflectance is a flat surface's at normal incidence, and the colour is that of its mirror reflection in daylight. They and ε are means over polarisations. The film is free-standing and has that mean ε, and the sunlight is AM1.5G. The sphere is far smaller than the wavelength, and a value for a range is a mean over photon energy.", "The lowest plasmon is taken as the first energy at which ε₁ rises through zero with an ε₂ under 2, or under 5 if that zero is sharp. The strongest peak of energy loss can lie far higher. Over 8 eV ε₁ often grazes zero, so the plasmon can be many eV wide, and another zero could have counted. Its energy hasn't been tested against measurement."], "structure": {"cell": {"a": 8.398, "b": 11.981, "c": 8.64}, "sites": [["Sn", "8c", 0, 0.236, 0], ["Sn", "8d", 0.25, 0, 0.2136], ["Sb", "8b", 0.25, 0.25, 0.2571], ["As", "4a", 0, 0, 0.9993], ["Se", "4a", 0, 0, 0.5049]], "relaxed_in": "r²SCAN+rVV10", "starting_structure": "a calculated one from the Alexandria database"}, "values": {"unscreened_plasma_energy_of_free_electrons_eV": 5.34, "least_unscreened_plasma_energy_over_polarisations_eV": 4.53, "polarisation_of_plasmon_and_onset": "along b", "lowest_plasmon_eV": 15.19, "interband_onset_eV": null, "reflectance_percent": {"450 nm": 71, "550 nm": 69, "633 nm": 66, "650 nm": 66}, "permittivity_at_633_nm": {"ε1": -8.0, "ε2": 33}, "interband_ε2": {"0.5 eV": 98, "0.75 eV": 48, "1 eV": 33, "1.25 eV": 35, "1.5 eV": 38, "2 eV": 33, "3 eV": 14, "5 eV": 3.9}, "plasmonic_quality_−ε1/ε2_at_633_nm": 0.24, "colour_CIELAB": {"L*": 86, "a*": -1, "b*": -1, "C*": 2}, "sunlight_absorbed_by_an_opaque_piece_percent": 30, "daylight_through_a_10_nm_film_percent": 13, "width_of_hyperbolic_range_eV": 0.0, "absorption_of_a_small_sphere_in_water_um2_per_um3": {"400 to 700 nm": 9.8, "700 to 1350 nm": 3.7}, "mean_interband_ε2_from_800_to_2500_nm": 45}, "ground_state": {"method": "r²SCAN+rVV10", "program": "dft", "energy_above_hull_meV_per_atom": 36, "magnetic_order": "none"}, "notes_on_the_results": {"notes": ["The free electrons' plasma energy is 5.34 eV (4.8 along a, 6.5 along b and 4.5 along c). The plasmon is given for light polarised along b, where the crystal conducts best. With the transitions between bands, the lowest plasmon lies at 15.19 eV, where that polarisation's ε₁ rises through zero and ε₂, with the free electrons' part, is 0.26.", "Up to 8 eV, the mean ε₂ of the transitions between bands has a local peak of 5.8 at 6.1 eV. For light polarised along b, the ε₂ of the transitions between bands is already over 1 at 0.3 eV, the lowest energy that is looked at, so no onset is given. A clear window, in which it stays under 1 just above the plasmon, is looked for only where the plasmon lies under 5 eV.", "At 633 nm, depending on the polarisation, it reflects 69% along a, 63% along b and 67% along c, a contrast of 5 points by the unrounded values.", "Between 0.5 and 5 eV, a small sphere of it in water absorbs with its most prominent peak at 4.84 eV, where its cross-section for each volume is 135 μm² per μm³ and ε is −3.1 + 3.2i for the polarisation that absorbs most. The sphere's plasmon needs ε₁ near −3.5 and a small ε₂.", "From 1.46 eV to 1.54 eV, ε₁ is negative for one polarisation and positive for another. But to count as hyperbolic it has to be larger in size than ε₂ in both, and no such range is 0.05 eV wide. Within that stretch it comes nearest at 1.52 eV, where ε is −4.9 + 42i along a, −3.0 + 37i along b and 0.57 + 40i along c."]}, "run_times": {"this_property": ["r²SCAN+rVV10 single point with independent-particle optics (8 atoms, 288 k-points, 144-point k-mesh for the optics, 120 bands, k·p interpolation between the k-points): 71 s on 4 vCPUs (AMD EPYC)."]}}